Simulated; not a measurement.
{"formula": "Gd2GeB2O8", "space_group": "Pbcn", "property": "Bader charges", "method": {"name": "r²SCAN, with Bader's analysis of the density", "program": "our DFT code", "known_error": "In our tests on over 100 crystals, our DFT code's and VASP's mean charges of an element differed by 0.01 e in the median, and by about 0.3 e at most, in perchlorates, where our DFT code's match a calculation with all the electrons."}, "notes": ["Sites are numbered by element in the order of the structure's list, and are given only where an element's atoms differ by 0.05 e or more.", "A Bader charge is not an oxidation state: in a salt it's usually smaller, and in an alloy it also counts how the atoms share the space.", "Our own script averages the atoms' charges, and gives any maximum of the density on a bond between two like atoms of a non-metal or metalloid to those atoms.", "The remaining notes are on the crystal's structure and ground state.", "The gap in r²SCAN is typically 20 to 30% too narrow, by our tests.", "r²SCAN can choose the wrong magnetic order, or give one to a crystal that really has none."], "caution": "The crystal's structure or ground state is in some doubt; see the notes after the results.", "structure": {"cell": {"a": 13.518, "b": 4.421, "c": 9.337}, "sites": [["Gd", "8d", 0.1401, 0.0414, 0.0257], ["Ge", "4c", 0, 0.5748, 0.25], ["B", "8d", 0.2003, 0.4692, 0.2965], ["O", "8d", 0.0045, 0.2033, 0.9019], ["O", "8d", 0.1067, 0.343, 0.2327], ["O", "8d", 0.1922, 0.4622, 0.45], ["O", "8d", 0.2159, 0.2178, 0.7413]], "relaxed_in": "r²SCAN", "starting_structure": "a measured one from the Crystallography Open Database"}, "values": {"mean_charges_e": {"Gd": 2.24, "Ge": 2.47, "B": 2.42, "O": -1.48}, "charges_of_unlike_sites_e": {"O1": -1.33, "O2": -1.44, "O3": -1.53, "O4": -1.61}, "mean_basin_volumes_Å3": {"Gd": 14.1, "Ge": 7.5, "B": 1.2, "O": 12.7}}, "ground_state": {"method": "r²SCAN", "program": "our DFT code", "energy_above_hull_meV_per_atom": 0, "magnetic_order": "antiferromagnetic", "kind_of_order_is_decided_in_this_method": false}, "notes_on_the_results": {"notes": ["The remaining notes are on the crystal's structure and ground state.", "The magnetic order is undecided, since the lowest states are too close to rank with confidence.", "The gap depends on the order: in r²SCAN and on the same k-points, another state, with a net moment of 3.5 μB per formula unit, has a gap that is 0.06 eV narrower."]}, "run_times": {"this_property": ["Our DFT code, r²SCAN single point with Bader charges (52 atoms, 72 k-points, spin-polarised): 3.2 min on 16 vCPUs (AMD EPYC)."]}}